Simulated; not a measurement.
{"step": "Al(N(CH3)2)(C2H5)2* → Al(N(CH3)2)(C2H5)* + C2H5*", "face": "Al₃Ti(110)", "about": "Part of a network of reactions for the thermal atomic layer deposition of Al3Ti on itself. The slab was cut from the crystal at rev-vdW-DF2's lattice (a = 3.833, c = 8.610 Å), and is 8.1 Å thick, with its lowest 57% of atoms held and Al outermost. In rev-vdW-DF2 it had the lowest surface energy of 23 endings of 9 low-index faces that aren't polar, each in its smallest cell, at chemical potentials midway between those of the film's equilibria with its two neighbouring solids. In rev-vdW-DF2's tests of this slab with Cl, CO and an adatom, a finer k-mesh than the energies' moved an energy of adsorption by up to 0.03 eV (1.9%), a wider cell (where the site was the same) by 0.007 eV (0.5%), and more held layers by 0.07 eV (4.5%), where the percentages are of those energies' mean size.", "method": "Plane-wave PAW DFT in our DFT code. rev-vdW-DF2 made the structures and vibrations, from starts that learned potentials proposed, and r²SCAN+rVV10, optB88-vdW and RPBE are single points on those structures. optB88-vdW is close kin to rev-vdW-DF2, so their agreement shows little, and RPBE has no dispersion, so it binds large fragments too weakly. A star marks what is adsorbed. Each fragment is alone in its cell on a clean face, where a film that grows is crowded and rough. Energies are electronic, with no zero-point energy unless they say so. The slab is Al66Ti18, with its lowest 48 atoms held, in a cell of 1.40 nm² by 25 Å, with a dipole correction. Its k-mesh is 2×2 shifted for structures and 3×3 shifted for energies, which are extrapolated from a Gaussian smearing of 0.2 eV. Each energy had a search for lower electronic states. rev-vdW-DF2's also tested for a magnet, and the other methods have spin only where it found one. Wavenumbers are with the slab held still, so by the reduced mass the stretch of a bond to one of its atoms is too low, by up to about half where that atom is much the lighter. Reactants and products are each at their lowest found, and apart, from runs that aren't among those timed here. Free molecules and solids were relaxed in rev-vdW-DF2 too, in cells and meshes of their own, and each method has one cutoff for them and the slab. Atoms count as bonded within 1.22 times the sum of their covalent radii plus 0.1 Å, and hollows of different stacking aren't told apart.", "search": "The learned potential PET-MAD began 18 scans and 40 guesses with the bonds half made, and refined the lowest, which it also tried at 24 other places. Another learned potential climbed from 32 copies of the lowest tops. DFT tried 4 of the lowest paths, and a lower one may exist. Moves between sites and conformers are taken to be faster than the step. One calculator jumped between all these structures, which is the likely cause of any warning on its trajectory's energy.", "known_errors": ["Against 15 barriers of small molecules on Ru, Rh, Ir and NiAl, derived from measurements (three are those of functionals that match molecular beams, one of them RPBE), the mean absolute error was 0.41 eV (46% of the mean size) in rev-vdW-DF2, 0.50 (55%) in r²SCAN+rVV10, 0.35 (39%) in optB88-vdW and 0.16 (18%) in RPBE. On average rev-vdW-DF2 put the 7 from the gas 0.56 eV (77%) too low, the 5 splittings on the surface 0.29 eV (31%) too low and the 3 recombinations 0.28 eV (22%) too high. In rev-vdW-DF2, 29 differences between them of over 0.2 eV (0.87 on average) were 58% off, and 86% had the right sign. So rev-vdW-DF2 missed our pass mark (0.2 eV and 25%, with differences under 50% off and 85% right in sign). RPBE met it. Trends between faces are barely tested. No measured case had a halogen, a precursor or a large ligand, or was on Mo or a silicide.", "In all 26 whole reactions that were checked against tabulated enthalpies (of metal halides, carbonyls and RuO₄), all four methods put the way from the gaseous precursor to the film too far uphill, by a mean 1.6 to 1.9 eV a molecule (47% to 57% of the mean size). Their spread doesn't show this error, and how it's shared among the steps is unknown.", "A random 162 steps were searched again on PET-MAD alone, about three times as hard and from another seed. In rev-vdW-DF2 its top was over 0.1 eV lower (about 14% of a typical barrier) in 24, and that much higher in 11. Only 10 of the lower ones were converged saddles that lead to the products, and those were at most 0.5 eV lower.", "As a test of the program alone, VASP made r²SCAN+rVV10 single points on the same structures for 1099 steps of smaller fragments without spin. Its barriers differed from our DFT code's by a mean 0.004 eV (0.6% of their mean size), and by at most 0.03."], "outcome": "The top is a saddle that was converged on DFT's forces, with a negative curvature along its mode. DFT relaxations from its two sides gave the structures before and after it. Those could stop at 0.05 eV/Å, so either may be a shelf and no true minimum. The saddle's mode hardly changes the reacting Al–C distance, so it's mainly another motion, such as a turn, a slide or an approach to the slab.", "top_above_the_reactants_eV": {"rev-vdW-DF2": 0.18, "r²SCAN+rVV10": 0.13, "optB88-vdW": 0.21, "RPBE": 0.22, "range": "0.09 eV, 49% of their mean size (0.08 eV without RPBE)"}, "top_above_the_free_molecule_eV": {"rev-vdW-DF2": -1.68, "r²SCAN+rVV10": -1.85, "optB88-vdW": -1.69, "RPBE": -0.22, "range": "1.63 eV, 120% of their mean size (0.17 eV without RPBE)", "signs": "agree"}, "reaction_energy_eV": {"rev-vdW-DF2": -0.18, "r²SCAN+rVV10": -0.18, "optB88-vdW": -0.15, "RPBE": -0.35, "range": "0.20 eV, 93% of their mean size (0.03 eV without RPBE)", "signs": "agree"}, "rates": {"about": "By transition-state theory, at kT/h over the highest in free energy of the top and the two sides, with no tunnelling, diffusion or count of equivalent paths. Where two fragments meet, a constant is per site, and is to be multiplied by both coverages. The adsorbate's atoms vibrate harmonically on a rigid slab, with imaginary modes and those under 50 cm⁻¹ raised to that, which understates the entropy of what is loosely bound.", "°C": [200, 300, 400], "forward": {"rev-vdW-DF2_zero_point_change_to_the_top_eV": 0.01, "rev-vdW-DF2_prefactor_over_the_top_at_300_°C_per_s": "4.6e+11", "log10_rate_constant_per_s": {"rev-vdW-DF2": [9.7, 10.0, 10.3], "r²SCAN+rVV10": [10.2, 10.4, 10.6], "optB88-vdW": [9.3, 9.7, 10.0], "RPBE": [9.3, 9.7, 10.0], "range": [0.9, 0.7, 0.6], "range_without_RPBE": [0.9, 0.7, 0.6]}}, "backward": {"rev-vdW-DF2_zero_point_change_to_the_top_eV": 0.03, "rev-vdW-DF2_prefactor_over_the_top_at_300_°C_per_s": "1.1e+11", "log10_rate_constant_per_s": {"rev-vdW-DF2": [7.0, 7.7, 8.1], "r²SCAN+rVV10": [7.4, 8.0, 8.5], "optB88-vdW": [7.0, 7.7, 8.1], "RPBE": [4.8, 5.9, 6.6], "range": [2.6, 2.1, 1.9], "range_without_RPBE": [0.4, 0.3, 0.4]}}, "from_the_gas": {"about": "Of an ideal gas that is trapped at every collision, and then either leaves or takes this step, on 15 sites a nm².", "collisions_per_site_and_s_at_10_Pa": [7100.0, 6500.0, 6000.0], "log10_chance_per_collision": {"rev-vdW-DF2": [0.0, 0.0, 0.0], "r²SCAN+rVV10": [0.0, 0.0, 0.0], "optB88-vdW": [0.0, 0.0, 0.0], "RPBE": [-6.0, -6.2, -6.4], "range": [6.0, 6.2, 6.4], "range_without_RPBE": [0.0, 0.0, 0.0]}}}, "in_rev-vdW-DF2": {"apart": {"Al(N(CH3)2)(C2H5)2*": "Al to 2 Al and 1 Ti; N to 1 Al", "Al(N(CH3)2)(C2H5)*": "Al to 4 Al and 1 Ti; N to 1 Al", "C2H5*": "C to 1 Al"}, "along_the_path": {"before": {"eV_against_the_top_on_the_structures_mesh": -0.04, "parting_Al1–C2_Å": 2.07, "bonded": "Al to 2 Al and 1 Ti; N to 1 Al"}, "top": {"eV_against_the_top_on_the_structures_mesh": 0.0, "parting_Al1–C2_Å": 2.13, "bonded": "Al to 3 Al and 1 Ti; C to 1 Al; N to 1 Al"}, "after": {"eV_against_the_top_on_the_structures_mesh": -0.44, "parting_Al1–C2_Å": 3.15, "bonded": "Al to 4 Al and 1 Ti; C to 1 Al; N to 1 Al"}}, "at_the_top": {"bonds_to_the_slab_Å": {"Al1–Al(s)": [2.77, 2.96, 3.15], "Al1–Ti(s)": [3.06], "C2–Al(s)": [2.48], "N20–Al(s)": [2.01]}, "own_bonds_Å": {"Al1–C2": 2.13, "C2–C5": 1.54, "Al1–C9": 2.01, "C9–C12": 1.53, "Al1–N20": 2.04, "C16–N20": 1.48, "N20–C21": 1.48}, "bader_charge_e": -0.73, "bader_charges_e": {"Al1": 1.76, "C2": -0.71, "C5": 0.04, "C9": -0.62, "C12": 0.02, "C16": 0.29, "N20": -1.49, "C21": 0.29}, "work_function_eV": {"clean": 4.3, "with_it": 3.89}, "d_band_centre_of_the_bonded_atoms_when_clean_eV": 1.23, "largest_move_of_a_slab_atom_Å": 0.21, "wavenumbers_cm-1": "65i 63 68 74 105 115 139 153 180 186 197 215 220 243 255 258 276 303 315 331 412 446 474 519 536 585 879 896 904 937 955 972 1009 1018 1074 1090 1136 1171 1186 1196 1224 1274 1352 1357 1367 1381 1386 1409 1414 1430 1437 1441 1445 1449 1451 1452 2754 2878 2885 2896 2901 2914 2928 2933 2936 2946 2953 2964 2968 2986 2987 3011", "structure_Å": "Al1 0.00 0.00 1.77; C2 1.30 1.52 2.51; H3 1.67 2.42 1.96; H4 2.26 1.00 2.69; C5 0.76 2.12 3.82; H6 -0.16 2.70 3.65; H7 0.51 1.34 4.56; H8 1.49 2.79 4.28; C9 -1.55 0.11 3.06; H10 -1.79 1.19 3.11; H11 -1.11 -0.12 4.05; C12 -2.86 -0.66 2.89; H13 -2.71 -1.75 2.89; H14 -3.36 -0.39 1.95; H15 -3.57 -0.44 3.70; C16 2.30 -1.61 2.82; H17 2.97 -0.95 2.25; H18 2.79 -2.60 2.90; H19 2.18 -1.20 3.83; N20 1.00 -1.73 2.13; C21 0.18 -2.69 2.90; H22 0.67 -3.68 2.94; H23 -0.81 -2.83 2.43; H24 0.01 -2.34 3.94; Ti(s) -0.31 -0.18 -1.26; Al(s) 1.05 1.92 0.07; Al(s) 1.09 -2.26 0.20; Al(s) -1.68 1.96 -0.04"}}, "notes": ["No barrier was sought between the gas and its adsorbed state."], "run_times": ["a search for a fragment's poses with the learned potential PET-MAD (108 atoms): 808 s on 16 vCPUs (AMD EPYC).", "a search for a step's saddles with the learned potential PET-MAD (108 atoms): 2,885 s on 16 vCPUs (Intel Xeon).", "rev-vdW-DF2 search for a saddle and its ends in our DFT code, with the learned potential PET-MAD choosing the steps, 2 runs (108 atoms): 366 to 1,308 s each on 16 vCPUs (AMD EPYC).", "rev-vdW-DF2 relaxation of a slab in our DFT code (84 atoms): 22 s on 16 vCPUs (AMD EPYC).", "rev-vdW-DF2 single point on a slab in our DFT code, with a search for lower electronic states, 3 runs (84 to 108 atoms): 16 to 323 s each on 16 vCPUs (AMD EPYC, Intel Xeon).", "r²SCAN+rVV10 single point on a slab in our DFT code, with a search for lower electronic states, 2 runs (84 to 108 atoms): 87 to 307 s each on 16 vCPUs (AMD EPYC, Intel Xeon).", "optB88-vdW single point on a slab in our DFT code, with a search for lower electronic states, 2 runs (84 to 108 atoms): 23 to 89 s each on 16 vCPUs (AMD EPYC).", "RPBE single point on a slab in our DFT code, with a search for lower electronic states, 2 runs (84 to 108 atoms): 21 to 41 s each on 16 vCPUs (AMD EPYC).", "searches for saddles and their ends with a learned potential, and not DFT (108 atoms): 11 s on one shared H100.", "rev-vdW-DF2 force constants of an adsorbate by finite differences in our DFT code, 4 runs (108 atoms): 425 to 943 s each on 16 vCPUs (AMD EPYC, Intel Xeon)."]}